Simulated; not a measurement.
{"material": "monolayer WSSe (S side down) on Pt(100)", "family": "contacts to monolayer semiconductors", "design": {"channel": "S-down-WSSe", "contact": "Pt", "face": "(100)"}, "system": "monolayer WSSe (S side down) on Pt(100)", "channel": "WSSe (S side down)", "contact": "Pt", "contact_structure": "fcc", "contact_face": "(100)", "method": "One unstrained sheet on a slab of the contact, relaxed in r²SCAN+rVV10 by our DFT code, with 0.1 eV of Gaussian smearing, from a structure that the learned potential PET-MAD had chosen and relaxed. The free sheet's HSE06 band edges, with spin–orbit shifts from r²SCAN in VASP, are placed by the electrostatic potential at the sheet's innermost atoms. The values are the cells' weighted mean.", "check_against_measurements": {"summary": "Against published spectra of 18 monolayers on clean conductors (such as those of Bruix et al.), hole barriers were 0.20 eV off (root mean square, and 0.64 at worst), and the change from one channel to another 0.13 eV off, while three monolayer transistors' electron barriers (Xing et al. and Liu et al.) were 0.16 to 0.63 eV under the calculated ones. The change from one contact to another is much less sure: in those spectra it was 0.23 eV off, no better than predicting no change (0.20), and in devices, mostly of thicker flakes that were calculated as one sheet, it was 0.34 eV off against 0.42, a gain that rests on one laboratory's series, with only 5 of 14 large calculated changes measured at half their size or more. One more measured contact gave no result, as its relaxation didn't settle. A later comparison, with one spectrum each of MoSSe, WSSe, PtTe₂, phosphorene, arsenene and PbI₂ (such as that of Sakano et al.), was worse: their hole barriers were 0.38 eV off (0.73 for phosphorene), and a change of channel 0.41 eV, against 0.73 for predicting none. Beyond those, only the dichalcogenides of Mo and W, PtSe₂, InSe and GaSe were compared. The other properties, the metallic compounds and most of the other contacts weren't.", "properties": {"electron barrier": {"bar": "missed, with an error of 0.23 eV in a change of contact in spectra, against 0.20 for predicting no change, though it met the bar in devices and, over all the spectra, for a change of channel", "least_change_taken_as_resolved": "0.45 eV"}, "hole barrier": {"bar": "missed, with an error of 0.23 eV in a change of contact in spectra, against 0.20 for predicting no change, though it met the bar in devices and, over all the spectra, for a change of channel", "least_change_taken_as_resolved": "0.45 eV"}}, "failed": {"a barrier's change between two contacts, against spectra": "an error in a change of 0.23 eV, against a bar of 0.40 and 0.20 for predicting no change, though it beat that against devices"}}, "limits": "This is an ideal, clean and static contact to an undoped sheet, unlike a metal that is evaporated straight onto one. The free sheet's edges are moved rigidly, which leaves out the contact's screening of the gap and the mixing of their states. Barriers read from transistors can be far lower. Only pure Fe, Co and Ni have spin, and no charge density wave is looked for, though a contact's free top layer can relax into one. The sheet can shift one thin slab's work function by up to about 0.3 eV.", "notes": ["its edges are moved with the potential at its middle, so once carriers enter a band that lies on one side, the barriers can be off by about 0.3 eV"], "caution": "Some of these results are doubtful; see the notes after them.", "definitions": "The electron barrier is the sheet's conduction edge less the Fermi level, and the hole barrier the Fermi level less its valence edge. The spacing is between the two facing planes of atoms. The work of separation parts the two without letting either relax.", "free_sheet": {"structure": "Janus 2H", "lattice_A": [3.233, 3.233], "ionisation_energy_eV": 5.964, "electron_affinity_eV": 4.034}, "values": {"electron_barrier_eV": 0.889, "hole_barrier_eV": 1.041, "work_function_of_slab_underside_eV": 5.826, "vacuum_level_change_on_adding_sheet_eV": -1.637, "rigid_work_of_separation_J_per_m2": 1.494, "spacing_between_outer_planes_A": 2.259}, "cells": [{"contact_thickness": "5 planes", "contact_strains": [0.0088, -0.0292], "area_A2": 45.26, "weight": 0.5, "values": {"electron_barrier_eV": 0.888, "hole_barrier_eV": 1.042, "work_function_of_slab_underside_eV": 5.817, "vacuum_level_change_on_adding_sheet_eV": -1.624, "rigid_work_of_separation_J_per_m2": 1.48, "spacing_between_outer_planes_A": 2.264}, "largest_force_eV_per_A": 0.03, "structure_from_learned_potential": {"cell_A": [[0.0, 5.6, 0.0], [-8.082, -2.8, 0.0], [0.0, 0.0, 27.512]], "symbols": ["W", "S", "Se", "W", "S", "Se", "W", "S", "Se", "W", "S", "Se", "W", "S", "Se", "Pt", "Pt", "Pt", "Pt", "Pt", "Pt", "Pt", "Pt", "Pt", "Pt", "Pt", "Pt", "Pt", "Pt", "Pt", "Pt", "Pt", "Pt", "Pt", "Pt", "Pt", "Pt", "Pt", "Pt", "Pt", "Pt", "Pt", "Pt", "Pt", "Pt"], "positions_A": [[-6.736, 3.807, 18.804], [-6.734, 5.631, 17.23], [-6.735, 5.665, 20.507], [-3.508, 3.796, 18.812], [-3.465, 5.643, 17.276], [-3.502, 5.662, 20.512], [-5.119, 6.579, 18.797], [-5.134, 8.452, 17.301], [-5.124, 8.45, 20.505], [-0.27, 3.779, 18.796], [-0.255, 5.652, 17.301], [-0.264, 5.65, 20.505], [-1.882, 6.594, 18.811], [-1.925, 8.443, 17.276], [-1.884, 8.462, 20.51], [-0.027, -0.002, 15.021], [-2.744, 0.003, 15.027], [-5.413, -0.006, 14.959], [0.018, 2.794, 14.955], [-2.648, 2.803, 15.027], [-5.365, 2.798, 15.02], [-6.735, 1.4, 12.983], [-1.347, 4.2, 12.983], [-4.041, 4.2, 12.983], [-6.735, -1.4, 12.983], [-1.347, 1.4, 12.983], [-4.041, 1.4, 12.983], [-5.388, 0.0, 10.967], [0.0, 2.8, 10.967], [-2.694, 2.8, 10.967], [-5.388, 2.8, 10.967], [0.0, 0.0, 10.967], [-2.694, 0.0, 10.967], [-4.041, -1.4, 8.954], [-6.735, -1.4, 8.954], [-1.347, 1.4, 8.954], [-4.041, 1.4, 8.954], [-6.735, 1.4, 8.954], [-1.347, 4.2, 8.954], [-2.694, 2.8, 7.0], [-5.388, 2.8, 7.0], [0.0, 0.0, 7.0], [-2.694, 0.0, 7.0], [-5.388, 0.0, 7.0], [0.0, 2.8, 7.0]]}, "structure_after_dft": {"cell_A": [[0.0, 5.6, 0.0], [-8.082, -2.8, 0.0], [0.0, 0.0, 27.512]], "symbols": ["W", "S", "Se", "W", "S", "Se", "W", "S", "Se", "W", "S", "Se", "W", "S", "Se", "Pt", "Pt", "Pt", "Pt", "Pt", "Pt", "Pt", "Pt", "Pt", "Pt", "Pt", "Pt", "Pt", "Pt", "Pt", "Pt", "Pt", "Pt", "Pt", "Pt", "Pt", "Pt", "Pt", "Pt", "Pt", "Pt", "Pt", "Pt", "Pt", "Pt"], "positions_A": [[-6.73, 3.817, 18.79], [-6.729, 5.637, 17.199], [-6.73, 5.674, 20.488], [-3.502, 3.8, 18.79], [-3.447, 5.646, 17.237], [-3.495, 5.668, 20.488], [-5.112, 6.582, 18.776], [-5.137, 8.457, 17.262], [-5.12, 8.454, 20.48], [-0.266, 3.782, 18.776], [-0.24, 5.657, 17.263], [-0.259, 5.654, 20.48], [-1.876, 6.6, 18.79], [-1.93, 8.446, 17.236], [-1.884, 8.468, 20.488], [-0.026, -0.02, 15.017], [-2.743, -0.024, 15.002], [-5.409, -0.019, 14.908], [0.022, 2.777, 14.907], [-2.645, 2.773, 15.003], [-5.362, 2.781, 15.017], [-6.735, 1.4, 12.95], [-1.347, 4.2, 12.95], [-4.041, 4.2, 12.95], [-6.735, -1.4, 12.95], [-1.347, 1.4, 12.95], [-4.041, 1.4, 12.95], [-5.388, 0.0, 10.971], [0.0, 2.8, 10.971], [-2.694, 2.8, 10.971], [-5.388, 2.8, 10.971], [0.0, 0.0, 10.971], [-2.694, 0.0, 10.971], [-4.041, -1.4, 8.999], [-6.735, -1.4, 8.999], [-1.347, 1.4, 8.999], [-4.041, 1.4, 8.999], [-6.735, 1.4, 8.999], [-1.347, 4.2, 8.999], [-2.694, 2.8, 7.058], [-5.388, 2.8, 7.058], [0.0, 0.0, 7.058], [-2.694, 0.0, 7.058], [-5.388, 0.0, 7.058], [0.0, 2.8, 7.058]]}}, {"contact_thickness": "6 planes", "contact_strains": [0.0088, -0.0292], "area_A2": 45.26, "weight": 0.5, "values": {"electron_barrier_eV": 0.89, "hole_barrier_eV": 1.04, "work_function_of_slab_underside_eV": 5.836, "vacuum_level_change_on_adding_sheet_eV": -1.649, "rigid_work_of_separation_J_per_m2": 1.507, "spacing_between_outer_planes_A": 2.254}, "largest_force_eV_per_A": 0.037, "structure_from_learned_potential": {"cell_A": [[0.0, 5.6, 0.0], [-8.082, -2.8, 0.0], [0.0, 0.0, 29.534]], "symbols": ["W", "S", "Se", "W", "S", "Se", "W", "S", "Se", "W", "S", "Se", "W", "S", "Se", "Pt", "Pt", "Pt", "Pt", "Pt", "Pt", "Pt", "Pt", "Pt", "Pt", "Pt", "Pt", "Pt", "Pt", "Pt", "Pt", "Pt", "Pt", "Pt", "Pt", "Pt", "Pt", "Pt", "Pt", "Pt", "Pt", "Pt", "Pt", "Pt", "Pt", "Pt", "Pt", "Pt", "Pt", "Pt", "Pt"], "positions_A": [[-6.736, 3.807, 20.826], [-6.734, 5.631, 19.252], [-6.735, 5.665, 22.528], [-3.508, 3.796, 20.833], [-3.465, 5.643, 19.298], [-3.502, 5.662, 22.534], [-5.119, 6.579, 20.819], [-5.134, 8.452, 19.323], [-5.124, 8.45, 22.527], [-0.269, 3.78, 20.818], [-0.255, 5.652, 19.322], [-0.264, 5.65, 22.527], [-1.882, 6.594, 20.833], [-1.925, 8.443, 19.298], [-1.884, 8.462, 22.532], [-0.026, -0.002, 17.042], [-2.743, 0.003, 17.048], [-5.412, -0.007, 16.981], [0.019, 2.794, 16.976], [-2.648, 2.803, 17.047], [-5.364, 2.798, 17.041], [-6.735, 1.4, 15.006], [-1.347, 4.2, 15.006], [-4.041, 4.2, 15.006], [-6.735, -1.4, 15.006], [-1.347, 1.4, 15.006], [-4.041, 1.4, 15.006], [-5.388, 0.0, 12.985], [0.0, 2.8, 12.985], [-2.694, 2.8, 12.985], [-5.388, 2.8, 12.985], [0.0, 0.0, 12.985], [-2.694, 0.0, 12.985], [-4.041, -1.4, 10.967], [-6.735, -1.4, 10.967], [-1.347, 1.4, 10.967], [-4.041, 1.4, 10.967], [-6.735, 1.4, 10.967], [-1.347, 4.2, 10.967], [-2.694, 2.8, 8.954], [-5.388, 2.8, 8.954], [0.0, 0.0, 8.954], [-2.694, 0.0, 8.954], [-5.388, 0.0, 8.954], [0.0, 2.8, 8.954], [-1.347, 1.4, 7.0], [-4.041, 1.4, 7.0], [-6.735, 1.4, 7.0], [-1.347, 4.2, 7.0], [-4.041, -1.4, 7.0], [-6.735, -1.4, 7.0]]}, "structure_after_dft": {"cell_A": [[0.0, 5.6, 0.0], [-8.082, -2.8, 0.0], [0.0, 0.0, 29.534]], "symbols": ["W", "S", "Se", "W", "S", "Se", "W", "S", "Se", "W", "S", "Se", "W", "S", "Se", "Pt", "Pt", "Pt", "Pt", "Pt", "Pt", "Pt", "Pt", "Pt", "Pt", "Pt", "Pt", "Pt", "Pt", "Pt", "Pt", "Pt", "Pt", "Pt", "Pt", "Pt", "Pt", "Pt", "Pt", "Pt", "Pt", "Pt", "Pt", "Pt", "Pt", "Pt", "Pt", "Pt", "Pt", "Pt", "Pt"], "positions_A": [[-6.731, 3.818, 20.796], [-6.729, 5.639, 19.202], [-6.73, 5.677, 22.492], [-3.502, 3.803, 20.798], [-3.446, 5.648, 19.244], [-3.495, 5.672, 22.494], [-5.111, 6.586, 20.782], [-5.136, 8.461, 19.27], [-5.12, 8.457, 22.487], [-0.266, 3.786, 20.782], [-0.241, 5.661, 19.27], [-0.258, 5.657, 22.487], [-1.876, 6.603, 20.797], [-1.931, 8.449, 19.244], [-1.882, 8.472, 22.494], [-0.026, -0.022, 17.028], [-2.743, -0.029, 17.016], [-5.412, -0.024, 16.934], [0.023, 2.776, 16.93], [-2.644, 2.767, 17.015], [-5.362, 2.775, 17.028], [-6.735, 1.4, 14.963], [-1.347, 4.2, 14.963], [-4.041, 4.2, 14.963], [-6.735, -1.4, 14.963], [-1.347, 1.4, 14.963], [-4.041, 1.4, 14.963], [-5.388, 0.0, 12.975], [0.0, 2.8, 12.975], [-2.694, 2.8, 12.975], [-5.388, 2.8, 12.975], [0.0, 0.0, 12.975], [-2.694, 0.0, 12.975], [-4.041, -1.4, 10.994], [-6.735, -1.4, 10.994], [-1.347, 1.4, 10.994], [-4.041, 1.4, 10.994], [-6.735, 1.4, 10.994], [-1.347, 4.2, 10.994], [-2.694, 2.8, 9.021], [-5.388, 2.8, 9.021], [0.0, 0.0, 9.021], [-2.694, 0.0, 9.021], [-5.388, 0.0, 9.021], [0.0, 2.8, 9.021], [-1.347, 1.4, 7.076], [-4.041, 1.4, 7.076], [-6.735, 1.4, 7.076], [-1.347, 4.2, 7.076], [-4.041, -1.4, 7.076], [-6.735, -1.4, 7.076]]}}], "notes_on_the_results": {"notes": ["the sheet is polar, so its ionisation energy and affinity are those of the side that faces the contact; on the free sheet's far side the vacuum level differs from that side's by −0.71 eV, in r²SCAN", "the sheet is chemically bound, by over 1 J/m², so mixed states may lie in its gap, and the barriers only say where the free sheet's edges would lie"]}, "run_times": ["starting structure from the learned potential PET-MAD, 2 runs (45 to 51 atoms): 39 to 45 s each on 16 vCPUs (AMD EPYC).", "r²SCAN+rVV10 relaxation in our DFT code, 2 runs (45 to 51 atoms): 152 to 181 s each on 16 vCPUs (AMD EPYC).", "r²SCAN+rVV10 single point in our DFT code, 2 runs (45 to 51 atoms): 136 to 231 s each on 16 vCPUs (AMD EPYC, Intel Xeon).", "r²SCAN+rVV10 single points on the whole and its two parts in our DFT code, 2 runs (45 to 51 atoms): 134 to 140 s each on 16 vCPUs (AMD EPYC)."]}